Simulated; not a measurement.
{"material": "amorphous SiO₂/largely crystalline HfO₂ with an oxide layer of 75% Mg and 25% Y", "family": "dipole layers between amorphous silica and largely crystalline hafnia", "design": {"dopant": "Mg", "codopant": "Y", "share": 25}, "added_cations_1e14_per_cm2": {"Mg": 5.44, "Y": 1.81}, "method": "Learned potentials made this structure. NEP89 quenched the two films, and PET-MAD relaxed them, and then, with every mass set to 25 u, melted the middle of the stack at 5000 K, held it at 3200 K for 4.5 ps, cooled it to 1400 K in 9 ps and then to 100 K, and relaxed it. r²SCAN at 500 eV (PAW, Γ point, dipole correction) then relaxed it for up to 12 steps, towards 0.12 eV/Å. Atoms tagged 0 stayed where the potentials put them, and those tagged 2 moved as one body. The undoped stacks' and crystalline oxides' values were calculated beforehand in the DFT code, with the same PAW files. A threshold shift is the vacuum step of a blank, which is the same stack with a layer of HfO₂, less this stack's.", "check_against_measurements": "This method missed its check: for six elements, differences between mean shifts were 0.32 V off, where 0.25 was allowed and predicting no change gives 0.44. That supports a large change's direction, and not its size. The other quantities are unchecked. Measured with Y alone, in other stacks: −0.14 V for 0.1 nm of its oxide, and −0.22 V for 0.7 nm (Zheng et al., IEEE Transactions on Electron Devices, 2022).", "limits": "There is no silicon channel, gate metal or fixed charge, and the layer was put at the interface by hand. The potentials have no explicit long-range electrostatics. PET-MAD's energies favour large dipoles more than r²SCAN's do, so it probably exaggerates differences between layers. The slab's free faces can set its gap. The melt's height is fixed by an assumed volume for each oxide, which the added thickness mostly repeats.", "note": "This is one small glass. Its step scatters from glass to glass by 0.6 to 1.2 V, depending on the layer, so only the mean of many is a prediction. A state's shares are as the DFT code divides it among the atoms, and another division would give other shares.", "zero_of_the_shifts": "The blank only adds HfO₂ to HfO₂, which should shift nothing, yet its vacuum step lies 0.26 ± 0.05 V from that of the stack with no layer, for an unknown cause. So the zero of these shifts is unsure by about that much, and those from the blank were mostly more negative than the measured ones.", "threshold_shift_of_all_cells_V": {"mean": -0.3, "standard_error": 0.068, "cells": 128, "mean_from_the_stack_with_no_layer": -0.035}, "r2SCAN": {"vacuum_step_hafnia_less_silica_eV": -1.199, "slab_gap_eV": 4.424, "highest_filled_state_shares": {"O": 0.95, "Si": 0.0, "Hf": 0.05, "Y": 0.0, "Mg": 0.0}, "lowest_empty_state_shares": {"O": 0.59, "Si": 0.29, "Hf": 0.06, "Y": 0.01, "Mg": 0.06}, "threshold_shift_V": 0.451, "largest_force_left_eV_per_angstrom": 0.176, "dopants": {"Mg": {"effective_coordination_number": 4.13, "oxygen_bond_angstrom": 1.991, "share_of_its_oxygens_on_Si": 0.38, "share_of_its_oxygens_on_Hf": 0.67}, "Y": {"effective_coordination_number": 5.17, "oxygen_bond_angstrom": 2.308, "share_of_its_oxygens_on_Si": 0.3, "share_of_its_oxygens_on_Hf": 0.9}}, "Si_O_Si_bridges": 40, "oxygens_on_one_Si": 15, "O_O_bonds": 0}, "structure_from_the_learned_potentials": {"cell_angstrom": [10.5, 10.5, 28.0], "elements": "O Si Si O Si Si O O O O O O O O Si Si O Si O O Si O Si O O O O O O O O O Si Si Si Si O Si O O O O O O O O O Si Si Si O O Si O Si Si Si O O Si O Si O O O O O O O O Si O O O O Hf O Hf Hf O O Hf O O Hf O O O O O O O O O Hf O O O O Hf Hf O Hf Hf Hf O O Hf O Hf O O Hf Hf Hf O Hf O Hf Hf O Hf O O O O O O O O O O O O Hf O O Hf O O Hf Hf O O O Y Mg O O O O O Mg O O Mg Mg Mg Mg O Y", "tags": "00111101010010011110101010000111100000111001111110000100010111100000100121211221211121122222111212121221122221222221121211111112212111122221121211111111111111111", "positions_angstrom": [[3.792, 8.636, 7.565], [7.759, 6.128, 5.832], [9.132, 1.08, 9.203], [10.12, 2.943, 12.845], [10.497, 8.74, 8.879], [0.92, 7.963, 11.874], [2.529, 9.743, 5.636], [4.025, 5.038, 9.772], [0.84, 8.974, 7.439], [9.642, 7.38, 8.776], [9.82, 1.981, 7.968], [0.315, 0.647, 5.948], [10.063, 8.001, 12.875], [5.934, 2.507, 5.542], [5.158, 8.145, 8.306], [9.388, 1.75, 12.04], [7.152, 6.718, 10.65], [3.134, 1.241, 8.985], [5.676, 2.371, 10.381], [5.305, 6.587, 7.924], [6.684, 0.541, 15.534], [7.894, 6.068, 7.443], [6.464, 2.821, 11.782], [7.062, 10.428, 5.496], [7.772, 2.003, 12.233], [6.581, 5.103, 5.384], [7.075, 1.338, 7.694], [5.059, 8.904, 5.258], [7.426, 7.683, 5.423], [5.242, 8.386, 9.891], [7.061, 8.97, 11.785], [9.655, 0.291, 12.676], [8.008, 5.434, 11.091], [0.003, 4.905, 5.971], [1.467, 10.311, 6.721], [2.9, 5.617, 5.765], [6.392, 8.9, 7.564], [5.436, 4.038, 5.849], [2.375, 3.957, 11.736], [1.471, 6.444, 11.88], [9.859, 1.771, 10.489], [0.161, 3.307, 5.818], [8.515, 2.015, 5.645], [8.108, 7.893, 14.768], [0.703, 8.598, 10.357], [7.727, 1.788, 15.901], [2.729, 2.834, 9.265], [4.403, 2.111, 14.139], [6.147, 1.46, 9.048], [7.073, 1.446, 6.075], [10.377, 5.223, 7.57], [4.625, 1.343, 8.273], [3.629, 8.592, 5.929], [8.837, 4.997, 9.742], [6.535, 8.962, 5.925], [9.963, 1.967, 6.348], [4.356, 5.309, 8.189], [7.565, 0.941, 9.806], [9.2, 5.596, 5.25], [3.055, 3.9, 10.363], [3.064, 0.403, 10.3], [6.069, 7.814, 11.214], [9.554, 10.046, 8.956], [1.372, 5.433, 5.297], [4.016, 4.548, 5.178], [2.956, 5.472, 7.39], [5.168, 4.098, 7.464], [2.117, 0.875, 7.794], [7.282, 10.41, 14.226], [3.246, 7.139, 5.357], [9.157, 5.873, 8.423], [3.316, 1.268, 13.397], [4.252, 7.487, 22.822], [0.984, 2.985, 15.634], [0.755, 10.301, 22.777], [6.133, 10.398, 18.727], [10.25, 1.131, 17.62], [0.754, 3.681, 21.287], [4.255, 8.933, 21.3], [7.914, 4.908, 14.685], [6.007, 5.096, 20.806], [2.224, 4.747, 15.372], [9.522, 6.531, 16.582], [5.994, 4.164, 17.09], [4.254, 3.68, 21.289], [5.234, 1.17, 15.212], [2.668, 1.416, 17.991], [6.006, 10.346, 20.816], [0.754, 5.047, 22.762], [7.752, 10.3, 22.777], [7.756, 5.048, 22.762], [2.505, 5.095, 20.806], [5.674, 1.629, 17.919], [9.532, 9.0, 17.109], [2.464, 5.329, 18.699], [7.752, 2.243, 22.818], [7.746, 6.43, 18.474], [7.752, 7.488, 22.821], [7.898, 1.129, 18.935], [6.003, 6.343, 22.392], [9.445, 10.259, 18.708], [4.252, 2.241, 22.82], [0.754, 8.935, 21.302], [1.116, 2.499, 17.572], [7.453, 2.675, 17.746], [2.505, 2.566, 21.005], [9.504, 7.82, 21.011], [7.754, 8.934, 21.301], [9.503, 10.347, 20.821], [5.852, 5.441, 18.664], [6.003, 7.82, 21.009], [2.504, 10.347, 20.818], [9.503, 6.342, 22.392], [9.502, 1.099, 22.401], [2.504, 6.342, 22.392], [0.61, 6.444, 18.919], [9.419, 5.232, 18.554], [0.754, 2.243, 22.817], [0.735, 7.826, 17.446], [6.004, 1.096, 22.399], [5.073, 7.222, 12.294], [8.408, 9.297, 13.128], [7.69, 4.034, 19.224], [4.295, 4.007, 19.21], [0.75, 3.867, 19.091], [9.221, 3.747, 17.181], [7.692, 9.036, 19.03], [9.503, 2.568, 21.007], [4.258, 10.299, 22.774], [6.9, 4.344, 11.514], [4.255, 5.046, 22.763], [3.601, 5.93, 14.48], [5.889, 6.929, 16.686], [0.697, 9.208, 19.147], [7.825, 7.825, 16.919], [9.505, 5.095, 20.805], [6.002, 2.567, 21.006], [7.753, 3.682, 21.288], [2.505, 7.821, 21.01], [4.113, 6.492, 18.656], [9.256, 6.299, 14.262], [2.504, 1.098, 22.4], [6.637, 9.844, 16.708], [0.754, 7.487, 22.821], [4.444, 9.322, 18.984], [9.415, 3.133, 14.976], [2.774, 0.029, 12.111], [2.702, 3.977, 17.24], [2.169, 8.757, 12.559], [2.428, 8.778, 17.178], [1.871, 6.198, 16.746], [0.452, 5.191, 14.329], [2.553, 10.112, 18.711], [9.105, 5.607, 12.27], [5.464, 2.841, 13.061], [4.161, 2.727, 17.596], [3.253, 7.013, 12.837], [4.192, 7.979, 17.399], [0.585, 4.693, 12.306], [3.978, 3.408, 15.066], [5.637, 5.192, 15.097]]}, "structure_after_r2SCAN": {"cell_angstrom": [10.5, 10.5, 28.0], "elements": "O Si Si O Si Si O O O O O O O O Si Si O Si O O Si O Si O O O O O O O O O Si Si Si Si O Si O O O O O O O O O Si Si Si O O Si O Si Si Si O O Si O Si O O O O O O O O Si O O O O Hf O Hf Hf O O Hf O O Hf O O O O O O O O O Hf O O O O Hf Hf O Hf Hf Hf O O Hf O Hf O O Hf Hf Hf O Hf O Hf Hf O Hf O O O O O O O O O O O O Hf O O Hf O O Hf Hf O O O Y Mg O O O O O Mg O O Mg Mg Mg Mg O Y", "tags": "00111101010010011110101010000111100000111001111110000100010111100000100121211221211121122222111212121221122221222221121211111112212111122221121211111111111111111", "positions_angstrom": [[3.792, 8.636, 7.565], [7.759, 6.128, 5.832], [9.031, 1.043, 9.126], [10.045, 3.341, 12.476], [10.415, 8.794, 8.814], [0.883, 8.285, 11.782], [2.529, 9.743, 5.636], [4.009, 5.11, 9.771], [0.84, 8.974, 7.439], [9.689, 7.354, 8.828], [9.82, 1.981, 7.968], [0.315, 0.647, 5.948], [10.054, 8.374, 12.791], [5.934, 2.507, 5.542], [5.158, 8.145, 8.306], [9.35, 2.015, 11.902], [7.119, 6.87, 10.386], [3.13, 1.312, 8.961], [5.762, 2.662, 10.146], [5.305, 6.587, 7.924], [6.529, 0.995, 15.138], [7.894, 6.068, 7.443], [6.417, 3.086, 11.599], [7.062, 10.428, 5.496], [7.739, 2.296, 12.03], [6.581, 5.103, 5.384], [7.075, 1.338, 7.694], [5.059, 8.904, 5.258], [7.426, 7.683, 5.423], [5.15, 8.458, 9.881], [7.167, 9.121, 11.56], [9.603, 0.739, 12.856], [7.958, 5.639, 10.98], [0.003, 4.905, 5.971], [1.467, 10.311, 6.721], [2.9, 5.617, 5.765], [6.392, 8.9, 7.564], [5.436, 4.038, 5.849], [2.179, 4.185, 11.584], [1.468, 6.783, 11.694], [9.834, 1.638, 10.415], [0.161, 3.307, 5.818], [8.515, 2.015, 5.645], [7.978, 8.326, 14.508], [0.61, 8.917, 10.285], [7.602, 2.221, 15.462], [2.732, 2.921, 9.186], [4.214, 2.528, 13.897], [6.132, 1.52, 9.016], [7.073, 1.446, 6.075], [10.377, 5.223, 7.57], [4.625, 1.343, 8.273], [3.629, 8.592, 5.929], [8.79, 4.987, 9.719], [6.535, 8.962, 5.925], [9.963, 1.967, 6.348], [4.356, 5.309, 8.189], [7.487, 0.93, 9.814], [9.2, 5.596, 5.25], [2.955, 4.013, 10.284], [3.08, 0.588, 10.341], [6.14, 7.96, 11.107], [9.36, 10.014, 8.736], [1.372, 5.433, 5.297], [4.016, 4.548, 5.178], [2.956, 5.472, 7.39], [5.168, 4.098, 7.464], [2.117, 0.875, 7.794], [6.965, 10.772, 13.809], [3.246, 7.139, 5.357], [9.157, 5.873, 8.423], [2.984, 1.756, 13.312], [4.18, 8.059, 22.376], [0.971, 3.408, 15.245], [0.682, 10.873, 22.331], [6.051, 10.973, 18.309], [10.179, 1.666, 17.141], [0.682, 4.253, 20.841], [4.182, 9.505, 20.854], [7.839, 5.323, 14.386], [5.934, 5.668, 20.359], [2.146, 5.222, 15.005], [9.442, 7.019, 16.267], [5.927, 4.712, 16.649], [4.181, 4.252, 20.843], [5.042, 1.593, 14.965], [2.638, 1.944, 17.567], [5.934, 10.918, 20.369], [0.681, 5.619, 22.316], [7.679, 10.872, 22.33], [7.684, 5.62, 22.316], [2.432, 5.667, 20.36], [5.596, 2.199, 17.541], [9.454, 9.529, 16.668], [2.373, 5.899, 18.274], [7.679, 2.815, 22.372], [7.671, 6.961, 18.128], [7.679, 8.06, 22.374], [7.833, 1.671, 18.47], [5.93, 6.915, 21.946], [9.381, 10.815, 18.252], [4.179, 2.813, 22.374], [0.682, 9.506, 20.856], [1.082, 3.004, 17.18], [7.368, 3.226, 17.296], [2.432, 3.138, 20.559], [9.432, 8.392, 20.564], [7.681, 9.506, 20.855], [9.43, 10.919, 20.374], [5.759, 5.983, 18.223], [5.93, 8.392, 20.563], [2.431, 10.919, 20.372], [9.43, 6.913, 21.946], [9.43, 1.671, 21.955], [2.431, 6.914, 21.946], [0.546, 7.019, 18.526], [9.366, 5.755, 18.122], [0.681, 2.815, 22.37], [0.668, 8.377, 17.023], [5.931, 1.667, 21.953], [5.256, 7.361, 12.304], [8.33, 9.67, 12.993], [7.618, 4.56, 18.776], [4.238, 4.564, 18.765], [0.66, 4.423, 18.658], [9.161, 4.252, 16.752], [7.624, 9.582, 18.593], [9.43, 3.14, 20.56], [4.185, 10.871, 22.328], [6.821, 4.64, 11.522], [4.182, 5.618, 22.316], [3.524, 6.424, 14.194], [5.816, 7.46, 16.336], [0.63, 9.778, 18.702], [7.714, 8.372, 16.642], [9.432, 5.667, 20.358], [5.929, 3.139, 20.56], [7.68, 4.254, 20.841], [2.432, 8.393, 20.564], [4.019, 7.049, 18.227], [9.188, 6.71, 14.088], [2.431, 1.67, 21.954], [6.535, 10.332, 16.336], [0.681, 8.059, 22.375], [4.37, 9.871, 18.557], [9.397, 3.499, 14.622], [2.534, 0.414, 12.114], [2.616, 4.511, 16.856], [2.142, 9.073, 12.454], [2.36, 9.303, 16.742], [1.737, 6.708, 16.333], [0.338, 5.564, 14.049], [2.496, 10.647, 18.262], [9.065, 6.025, 12.07], [5.278, 2.999, 12.718], [4.114, 3.292, 17.114], [3.296, 7.399, 12.538], [4.13, 8.536, 16.978], [0.459, 5.092, 12.042], [3.938, 3.914, 14.731], [5.593, 5.812, 14.665]]}, "run_times": ["melt and quench of 2 cells with the learned potential PET-MAD, 64 runs (161 atoms): 2,203 to 5,291 s each on 4 vCPUs (AMD EPYC, Intel Xeon).", "r²SCAN relaxation, 128 runs (161 atoms): 107 to 1,640 s each on 16 vCPUs (AMD EPYC, Intel Xeon).", "HSE06 single point, 4 runs (161 atoms): 355 to 599 s each on 16 vCPUs (AMD EPYC)."]}